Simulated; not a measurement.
{"formula": "AgRuF6", "space_group": "P-31c", "property": "band gap and magnetic moments under pressure", "method": {"name": "r²SCAN, from cells of slightly less and more volume with the shape and atoms relaxed, at 0 K", "program": "dft", "known_error": "In our tests of r²SCAN on nine mostly stiff crystals without moments, the gap's dE/d ln V was on average 1.0 eV from the measured one and its dE/dP 7 meV per GPa, though a soft crystal's error per GPa can be many times that, and those tests say nothing of a magnet's slopes."}, "notes": ["The remaining notes are on the crystal's structure and ground state.", "r²SCAN can choose the wrong magnetic order, or give one to a crystal that really has none."], "caution": "The crystal's structure or ground state is in some doubt; see the notes after the results.", "structure": {"cell": {"a": 5.176, "c": 10.136}, "sites": [["Ag", "2c", "1/3", "2/3", 0.25], ["Ru", "2b", 0, 0, 0], ["F", "12i", 0.0162, 0.3023, 0.6081]], "relaxed_in": "r²SCAN", "starting_structure": "a calculated one from the Alexandria database"}, "values": {"gap_slope_with_pressure_meV_per_GPa": -65.6, "gap_slope_with_log_volume_eV": 1.08, "least_direct_gap_slope_with_log_volume_eV": 1.21, "log_moment_slope_with_log_volume": 0.13, "hydrostatic_bulk_modulus_GPa": 16.5}, "ground_state": {"method": "r²SCAN", "program": "dft", "energy_above_hull_meV_per_atom": 0, "band_gap_eV": 1.08, "magnetic_order": "antiferromagnetic"}, "notes_on_the_results": {"notes": ["With 2% less and more volume (steps of 0.02 in ln V), and the shape and atoms relaxed, in the same magnetic order, the pressure changes by +0.36 and −0.29 GPa, which is a bulk modulus of 16.5 GPa. Each 1% of volume changes a by 0.39% and c by 0.22%.", "The r²SCAN gap changes by −22 meV when squeezed and by +21 meV when stretched, so dE/d ln V is 1.08 eV and dE/dP is −65.6 meV per GPa.", "The least direct gap changes by −23 meV when squeezed and by +25 meV when stretched, so its dE/d ln V is 1.21 eV and its dE/dP is −73.5 meV per GPa.", "The integral of the spin density's size, which is 0.38 μB per atom, changes by −0.26% when squeezed and by +0.25% when stretched, so d ln m/d ln V is 0.13.", "The remaining notes are on the crystal's structure and ground state.", "Without a U, the gap in r²SCAN of a compound with moments on an open d shell can be several times too narrow.", "The ground state leaves out spin–orbit coupling, which is strong on Ru, and can change or remove the moments, and with them the order and any gap."]}, "run_times": {"this_property": ["r²SCAN relaxation in a fixed cell, 9 runs (32 atoms, 90 k-points, spin-polarised): from 46 s (2 steps) to 92 s (5 steps) on 16 vCPUs (AMD EPYC), summing to 9.8 min.", "r²SCAN single point with band energies, 3 runs (32 atoms, 90 k-points, bands at 65 k-points, spin-polarised): 65 to 76 s each on 16 vCPUs (AMD EPYC), summing to 3.6 min.", "Together these used 3.6 vCPU-hours."]}}